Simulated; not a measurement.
{"formula": "Tl3Bi2NpTe6", "space_group": "C2/m", "property": "magnetic ordering temperature, exchange couplings and magnons", "method": {"name": "r²SCAN linear response, with a classical Monte Carlo", "program": "The DFT code and UppASD 6.0.2", "known_error": "Our tests had too few crystals with such spins to give its error."}, "notes": ["These values belong to the calculated collinear order, which may well not be the real one, and another order would have others.", "The spins are turned slightly, with all the electrons free to relax, and the energy is mapped on E = −Σ J e·e over pairs of unit vectors, so a positive J favours parallel spins.", "The response is on a k-mesh of 40 points, with 252 empty bands and a smearing of 0.05 eV.", "The Curie–Weiss temperature is much rougher than an ordering temperature, and can have the wrong sign where couplings compete.", "With the same couplings, quantum spins S would have mean-field and Curie–Weiss temperatures (S + 1)/S times as large as these classical ones.", "The remaining notes are on the crystal's structure and ground state.", "A partly filled 5f shell has several states in r²SCAN, and a calculation can end in one that is up to 0.1 eV per atom above the lowest, with another gap and another ranking of the magnetic orders.", "The ground state's moments on neptunium are the spins alone, without the orbital moments that spin–orbit coupling brings. The real moments on neptunium, and their order, may be quite different, or they may vanish.", "The ground state's band edges weren't searched for again with spin–orbit coupling, so its gap with that may be too wide. The ground state's two gaps alone don't show whether spin–orbit coupling has inverted the bands.", "With moments on an open 5f shell, the gap in r²SCAN+rVV10 was typically one to two thirds of HSE06's in our tests, both without spin–orbit coupling, which may narrow them.", "With spin–orbit coupling a gap in r²SCAN+rVV10 is usually too narrow, unless the bands are inverted, so it needn't be nearer the real one than the gap without.", "r²SCAN+rVV10 can choose the wrong magnetic order, or give one to a crystal that really has none."], "caution": "Some of these results are doubtful; see the notes after them.", "structure": {"cell": {"a": 7.819, "b": 13.542, "c": 8.391, "beta": 108.13}, "sites": [["Tl", "2a", 0, 0, 0], ["Tl", "4g", 0, 0.3345, 0], ["Bi", "4h", 0, 0.1663, 0.5], ["Np", "2d", 0, 0.5, 0.5], ["Te", "4i", 0.2396, 0, 0.7223], ["Te", "8j", 0.2423, 0.3328, 0.7246]], "relaxed_in": "r²SCAN+rVV10", "starting_structure": "a calculated one from the Alexandria database"}, "values": {"neel_temperature_K": null}, "ground_state": {"method": "r²SCAN+rVV10", "program": "dft", "energy_above_hull_meV_per_atom": 8, "magnetic_order": "antiferromagnetic", "kind_of_order_is_decided_in_this_method": false}, "notes_on_the_results": {"notes": ["Because of the f moments of Np, none of the figures below is given as a value.", "In this calculation it is an insulator. Its spins are Np 4.00 μB, with what they induce around them. Spin–orbit coupling is left out, and the functional describes the f moments of Np badly, so what follows may be far from the truth.", "The chief couplings in meV, each with the first atom's number of such neighbours and how their spins lie: Np–Np −0.11 (6 at 7.82 Å, 67% opposed), −0.03 (2 at 8.39 Å, parallel), −0.03 (2 at 9.52 Å, opposed), −0.06 (4 at 10.54 Å, half opposed).", "All of one atom's couplings add up to: Np +0.23 meV. In such a sum each counts as positive where it favours this order. The model fades them out between 7 and 14 Å, and each sum is of the faded ones, though the chief couplings are given whole. Pairs that the crystal's symmetry relates have different couplings in this order, which no Heisenberg model on a rigid lattice would give. The couplings are therefore averaged, and then add up to: Np +0.19 meV. In the model, parallel spins lie 0.52 meV per spin above this order, with the structure held.", "Cooled in UppASD, the model ends in a spiral or canted state, 0.11 meV per spin below this order. That gain is 53.4% of the cooled state's energy. In that state the Np–Np pairs at 7.82 Å that are parallel in this order have a mean cosine of −0.50, and the Np–Np pairs at 7.82 Å that are opposed in this order have a mean cosine of −0.50. That is for the averaged couplings. With those that were calculated, a small turn lowers this order's energy markedly, so a canted state or another order may lie lower.", "In a classical Monte Carlo (UppASD) the cooled state orders at 0.86 K, against 1.5 K in mean field. That state isn't the collinear order that was calculated. Couplings from small turns may not hold so far from the calculated order, so they suggest only that turning some spins would lower it. The order's stiffness depends on distant couplings, which fade out of the model between 7 and 14 Å, so the Monte Carlo's figure is rough. The Curie–Weiss temperature is −3.3 K for these classical spins.", "In our tests this response put near neighbours' couplings up to about 4 meV too far in favour of the order that it started from. With couplings as weak as these, that can decide whether the order is stable, and raise its temperature and its magnons' energies and speeds.", "The remaining notes are on the crystal's structure and ground state.", "Its orders lie further apart than couplings of spins could put them, mostly by their fillings of the 5f orbitals, so the order is in doubt."]}, "run_times": {"this_property": ["r²SCAN single point (24 atoms, 24 k-points, spin-polarised, light settings): 3.1 min on 16 vCPUs (Intel Xeon).", "r²SCAN single point with exchange couplings (24 atoms, 40 k-points, spin-polarised): 21 min on 32 vCPUs (Intel Xeon).", "UppASD, classical Heisenberg Monte Carlo temperature scan with the model's ground state (2 spins and 30 couplings per cell, supercells of some thousands of spins): 20 s on 16 vCPUs (Intel Xeon).", "Together these used 12 vCPU-hours."]}}